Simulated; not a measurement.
{"formula": "SrF2", "space_group": "Fm-3m", "property": "relaxed structure and ground state", "method": {"name": "BEEF-vdW", "program": "VASP 6.6.1", "in_general": "The crystal is relaxed with density functional theory in VASP, a plane-wave PAW code, using BEEF-vdW, a nonlocal van der Waals functional that was trained on molecules, solids and surfaces, with spin. DFT starts from a learned potential's guess (PET-MAD or PET-OMat) where that lies near the starting structure, and from the starting structure too where the guess goes far. A few collinear magnetic orders are tried wherever a moment survives, and the relaxation keeps the starting symmetry unless such an order lowers it. All this is at 0 K, for perfectly ordered crystals, without zero-point energy, spin–orbit coupling or a Hubbard U. VASP gives the energies, forces and stresses, and our own optimiser moves the atoms and the cell, with the stress corrected for the finite cutoff."}, "structure": {"cell": {"a": 5.923}, "sites": [["Sr", "4a", 0, 0, 0], ["F", "8c", 0.25, 0.25, 0.25]], "relaxed_in": "BEEF-vdW", "starting_structure": "a measured one from the Crystallography Open Database", "before_relaxation": {"space_group": "Fm-3m", "cell": {"a": 5.8}, "sites": [["Sr", "4a", 0, 0, 0], ["F", "8c", 0.25, 0.25, 0.25]]}}, "values": {"volume_Å3_per_atom": 17.31, "density_g_per_cm3": 4.02, "formation_energy_eV_per_atom": -4.107, "band_gap_eV": 6.83, "least_direct_gap_eV": 6.93, "magnetic_order": "none"}, "measured": ["Measured at an unlisted temperature: a = 5.800 Å (Wyckoff, Crystal Structures, volume 1, 1963; COD 9009043). The relaxed volume is 6.5% larger."], "notes_on_the_results": {"notes": ["Relaxed SrF₂: space group Fm-3m, 3 atoms in the primitive cell, 17.31 Å³ per atom, 4.02 g/cm³", "Neighbours: Sr has 8 F at 2.56 Å [SrF₈ cube]. F has 4 Sr at 2.56 Å.", "Formation energy: −4.107 eV per atom, from fcc Sr (space group Fm-3m) and F₂ molecules.", "Magnetism: no moments survive from a start with parallel spins.", "Band gap (BEEF-vdW): 6.83 eV, indirect, from X to Γ. The least direct gap is 6.93 eV, at Γ."]}, "run_times": {"this_calculation": ["VASP, BEEF-vdW single point, 2 runs (3 atoms): 16 s (7×7×7 k-mesh) and 18 s (5×5×5 k-mesh, spin-polarised, light settings) on 16 vCPUs.", "The learned potential PET-OMat, finite-difference Hessian to precondition DFT's relaxation (3 atoms): 12 s on 4 vCPUs (AMD EPYC).", "VASP, BEEF-vdW relaxation (3 atoms, 5×5×5 k-mesh, 2 steps): 20 s on 16 vCPUs (Intel Xeon).", "VASP, BEEF-vdW single point with band energies (3 atoms, 6×6×6 k-mesh, bands at 52 k-points): 18 s on 16 vCPUs (AMD EPYC).", "Together these used 20 vCPU-minutes."]}}